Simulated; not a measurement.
{"formula": "RbVCl3", "space_group": "P6_3/mmc", "property": "refractive index and optical absorption", "method": {"name": "r²SCAN+U+rVV10 by independent particles, moved to HSE06's gap, without excitons, local fields, phonons or spin–orbit coupling", "program": "dft", "known_error": "We have no test on magnets, and in our tests on 54 other crystals with direct gaps over 1.2 eV, it missed the refractive index measured below the gap by 3% on average."}, "notes": ["In a magnet one shift for all transitions is crude, and those within an ion's own shell, which colour many such crystals, are missing.", "The onsets share the error of HSE06's gap. In our tests on 44 magnetic insulators of 3d metals, HSE06 missed the measured gap, mostly an edge of absorption, by 0.7 eV on average, and was usually too wide.", "The remaining notes are on the crystal's structure and ground state.", "In our tests on five chlorides and bromides, the gap in r²SCAN with a U was up to 1.5 eV too narrow.", "r²SCAN+U+rVV10 can choose the wrong magnetic order, or give one to a crystal that really has none."], "caution": "Some of these results are doubtful; see the notes after them.", "structure": {"cell": {"a": 6.988, "c": 5.953}, "sites": [["Rb", "2c", "1/3", "2/3", 0.25], ["V", "2a", 0, 0, 0], ["Cl", "6h", 0.8361, 0.6722, 0.25]], "relaxed_in": "r²SCAN+U+rVV10 (U = 1 eV on V)", "starting_structure": "a measured one from the Crystallography Open Database"}, "values": {"refractive_index_at_long_wavelengths": 1.75, "electronic_permittivity": 3.06, "refractive_index_at_589_nm": 1.78, "refractive_index_at_589_nm_by_polarisation": {"across c": 1.75, "along c": 1.82}, "birefringence_at_long_wavelengths": 0.06, "birefringence_at_589_nm": 0.069, "abbe_number": 41, "onset_of_direct_absorption_at_1_per_μm_eV": 4.52, "onset_above_band_gap_eV": 0.14, "onset_of_direct_absorption_at_10_per_μm_eV": 5.23, "direct_absorption_at_589_nm_per_μm": 0, "efficiency_of_an_ideal_solar_cell_0.5_μm_thick_by_direct_absorption_percent": 0.0}, "ground_state": {"method": "r²SCAN+U+rVV10", "program": "dft", "energy_above_hull_meV_per_atom": 0, "magnetic_order": "antiferromagnetic"}, "notes_on_the_results": {"notes": ["Every transition is moved up by 1.07 eV, which makes the least direct gap 4.41 eV, as in HSE06. The band gap in HSE06 is 4.38 eV, and without phonons nothing is absorbed between the two.", "The transition across r²SCAN+U+rVV10's least direct gap is forbidden or nearly so: its Kane energy 2|p|²/m is under 0.01 eV. The first transition at that point whose mean Kane energy is 1 eV or more lies 2.60 eV higher.", "The polarisations' onsets lie close together: their spread, from where one reaches 1 per μm to where all do, is 0.01 eV.", "Up to 11 eV, the mean ε₂, smoothed, has peaks of 0.20 at 4.7 eV, 1.3 at 5.3 eV, 2.0 at 7.2 eV and 4.3 at 8.3 eV.", "The order of its spins splits polarisations that the given structure makes alike, so the spread of the onsets is unsure, and the birefringence may owe something to that order."]}, "run_times": {"this_property": ["HSE06 single point with band energies (20 atoms, 18 k-points, bands at 9 k-points, spin-polarised): 48 s on 16 vCPUs (AMD EPYC).", "r²SCAN+U+rVV10 single point with independent-particle optics, 2 runs (20 atoms, 80 k-points, spin-polarised): 31 s (1 k-point for the optics, 61 empty bands) and 12 min (112 empty bands) on 16 vCPUs (AMD EPYC).", "Together these used 3.5 vCPU-hours."]}}